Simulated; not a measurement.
{"formula": "NaEuW2O8", "space_group": "I-4", "property": "magnetic ground state among collinear orders", "method": {"name": "r²SCAN", "program": "dft", "known_error": "On compounds whose moments are Eu's in our tests, it told rightly whether a magnet has a net moment or is an antiferromagnet in 40 of 65, gave a net moment to 25 of the 51 antiferromagnets, and gave moments to all 6 that have no magnetic order. Its competing phases and elements may have used any of our builds. Put on one zero, their energies agreed within 0.13 meV per atom in nine of ten, but about one magnetic run in fifty ended in another state."}, "notes": ["The moments are spins alone, and a site's is that within a sphere whose radius is about 0.4 of its atom's shortest bond.", "The values with spin–orbit coupling rest on a further run, with no atom moved and the spins started along c. All the others leave it out.", "r²SCAN puts Eu's filled 4f levels too high, which narrows the gap of a compound of divalent Eu or closes it, and its volume can be 5% too small. It also binds trivalent Eu too weakly, by about 0.6 eV for each Eu atom beyond its usual error, in our test against measurement.", "Beside the open 4f shell of trivalent Ce, Eu or Yb, the gap in r²SCAN usually opens at the 4f levels, and was 4 to 8 times too narrow in our tests on five oxides."], "caution": "Some of these results are doubtful; see the notes after them.", "values": {"magnetic_order": "ferromagnetic", "kind_of_order_is_decided_in_this_method": false, "net_moment_μB_per_formula_unit": 6.0, "magnetisation_T": 0.45, "site_moments_μB": {"Eu": 5.98}, "with_spin_orbit": {"sizes_of_spin_moments_μB": {"Eu": 5.95}, "net_spin_moment_μB_per_formula_unit": 5.98}, "without_it_on_the_same_k_points": {"sizes_of_spin_moments_μB": {"Eu": 5.98}, "net_spin_moment_μB_per_formula_unit": 6.0}, "list_of_orders": [{"order": "parallel spins", "energy_meV_per_magnetic_atom": 0}, {"order": "spins opposed in none of the Eu–Eu pairs at 5.26 Å and all at 6.75 Å", "energy_meV_per_magnetic_atom": 0.3}, {"order": "spins opposed in half of the Eu–Eu pairs at 5.26 Å and half at 6.75 Å", "energy_meV_per_magnetic_atom": 0.5}, {"order": "spins opposed in all of the Eu–Eu pairs at 5.26 Å and half at 6.75 Å", "energy_meV_per_magnetic_atom": 0.7}]}, "structure": {"cell": {"a": 5.256, "c": 11.28}, "sites": [["Na", "2a", 0, 0, 0], ["Eu", "2c", 0, 0.5, 0.25], ["W", "2b", 0, 0, 0.5], ["W", "2d", 0, 0.5, 0.75], ["O", "8g", 0.149, 0.2387, 0.4108], ["O", "8g", 0.1599, 0.7398, 0.8344]], "relaxed_in": "r²SCAN", "starting_structure": "a guess, made by putting other elements into a known structure and scaling its cell"}, "ground_state": {"method": "r²SCAN", "program": "dft", "energy_above_hull_meV_per_atom": 0}, "notes_on_the_results": {"notes": ["By their coarse meshes of k-points, the list's energies can be several meV off.", "The lowest orders that were compared lie within 1 meV per magnetic atom of each other, so in this method the crystal would order only below about 10 K, if at all, unless other pairs of spins couple more strongly.", "Its Eu has a moment of about 6 μB, which marks it as trivalent, or nearly so. The real trivalent ion has no moment in its ground state, since its orbital moment, which is left out here, cancels its spin. r²SCAN also puts its one empty majority-spin 4f level at or just above the Fermi level, which closes any real gap or makes it far too narrow.", "The magnetic order is undecided, since the lowest states are too close to rank with confidence. One of them has opposed spins and no net moment, and the values are for another.", "This is the lowest state found from four collinear starts. The list's distances and energies, per Eu, are from rougher runs with fewer k-points, on the structure relaxed from parallel spins. With the full k-points, and relaxed only where that promised a gain, the best other state lies 0.3 meV per Eu higher. In the rougher runs, an opposed order at +0.7 meV per Eu has a gap in r²SCAN that is 0.08 eV wider than parallel spins'."]}}